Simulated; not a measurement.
{"formula": "Cu3(PO4)2·H2O", "space_group": "C2/c", "property": "altermagnetism and spin splitting", "method": {"name": "r²SCAN+U (U = 3 eV on Cu)", "program": "dft", "known_error": "Its classing of a given order agreed with a second analysis for all 137 antiferromagnets in our tests, so it is as sure as the calculated order and structure."}, "notes": ["These values belong to the calculated collinear order, which may well not be the real one, and another order would have others.", "The remaining notes are on the crystal's structure and ground state.", "In our tests on ten oxides and oxychlorides of divalent Cu, the gap in r²SCAN with a U missed measured ones by 0.4 eV on average, and was from 1.0 too narrow to 0.4 too wide.", "r²SCAN+U can choose the wrong magnetic order, or give one to a crystal that really has none."], "caution": "The crystal's structure or ground state is in some doubt; see the notes after the results.", "values": {"is_altermagnet": false, "largest_spin_moment_within_a_sphere_μB": 0.76, "best_other_order_less_best_altermagnet_meV_per_magnetic_atom": -0.9}, "structure": {"cell": {"a": 17.84, "b": 6.198, "c": 12.113, "beta": 103.81}, "sites": [["Cu", "8f", 0.0885, 0.1864, 0.3586], ["Cu", "8f", 0.1133, 0.4136, 0.6775], ["Cu", "8f", 0.2663, 0.4046, 0.1005], ["H", "8f", 0.0309, -0.0087, 0.1369], ["H", "8f", 0.0481, 0.2307, 0.0965], ["P", "8f", 0.0674, 0.322, 0.9032], ["P", "8f", 0.2486, 0.106, 0.6451], ["O", "8f", 0.0187, 0.2624, 0.6235], ["O", "8f", 0.0229, 0.1488, 0.1489], ["O", "8f", 0.0815, 0.4917, 0.3236], ["O", "8f", 0.0964, 0.3827, 0.0273], ["O", "8f", 0.1102, 0.1211, 0.8718], ["O", "8f", 0.1648, 0.1649, 0.626], ["O", "8f", 0.2028, 0.2063, 0.3894], ["O", "8f", 0.2139, 0.4426, 0.2276], ["O", "8f", 0.2425, 0.4048, 0.9257]], "relaxed_in": "r²SCAN+U (U = 3 eV on Cu)", "starting_structure": "a measured one from the Crystallography Open Database"}, "ground_state": {"method": "r²SCAN+U", "program": "dft", "energy_above_hull_meV_per_atom": 0, "magnetic_order": "antiferromagnetic"}, "notes_on_the_results": {"notes": ["In the calculated order, spins are opposed in all of the Cu3–Cu3 pairs at 3.04 Å and in half of the Cu1–Cu3 pairs at 3.07 Å. An element's sites are numbered as they come in the structure. The real crystal's pattern can be another.", "It isn't an altermagnet, since a translation takes one spin's atoms to the other's, which makes the two spins' bands the same at every k-point. Of the orders that were searched, the best altermagnet lies 0.9 meV per Cu higher. That compares the best order of each sort on the structure and k-points of the search's rougher runs, and so leaves out what each gains by relaxing.", "The remaining notes are on the crystal's structure and ground state.", "In rougher runs, whose k-points may differ, another magnetic order lies only 2.9 meV per Cu above the one that is given, and has a gap in r²SCAN+U that is about 0.3 eV narrower."]}}